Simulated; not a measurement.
{"formula": "TlBeGaBr4", "space_group": "P2_1/m", "property": "spin–orbit splittings at the band edges", "method": {"name": "r²SCAN with spin–orbit coupling", "program": "dft", "known_error": "In our tests on 11 semiconductors with no atom heavier than tellurium, r²SCAN's split-off energies were typically 5% under the measured ones (in Carrier and Wei, arXiv:cond-mat/0403409), while its gaps are usually too narrow, and its spin splittings have had only one test against measurement (Sakano et al., arXiv:1205.3005)."}, "notes": ["The bands, and so the gap, were made self-consistent with spin–orbit coupling, with no atom moved.", "The crystal has an inversion, which with time reversal keeps every level twofold, so no band's spins are split.", "Coordinates of k are in the reciprocal axes of the conventional cell.", "The remaining notes are on the crystal's structure and ground state.", "Without spin–orbit coupling, the gap in r²SCAN+rVV10 of a halide of Tl or Pb is typically about 10% too narrow.", "With spin–orbit coupling a gap in r²SCAN+rVV10 is usually too narrow, so it needn't be nearer the real one than the gap without."], "values": {"r²SCAN_gap_without_the_coupling_eV": 3.24, "r²SCAN_gap_with_the_coupling_eV": 3.09, "valence_top_at": "zone-boundary point k = (0.5, 0, 0)", "conduction_bottom_at": "near k = (0.5, 0.33, 0)", "valence_spin_splitting_meV": 0, "valence_spin_splitting_coefficient_α_eV_Å": 0, "conduction_spin_splitting_meV": 0, "conduction_spin_splitting_coefficient_α_eV_Å": 0}, "structure": {"cell": {"a": 6.503, "b": 7.036, "c": 9.284, "beta": 110.73}, "sites": [["Tl", "2e", 0.1938, 0.25, 0.4099], ["Be", "2e", 0.6862, 0.25, 0.7867], ["Ga", "2e", 0.2827, 0.25, 0.964], ["Br", "2e", 0.8701, 0.25, 0.037], ["Br", "2e", 0.9154, 0.25, 0.6622], ["Br", "4f", 0.5228, 0.5001, 0.275]], "relaxed_in": "r²SCAN+rVV10", "starting_structure": "a calculated one from the Alexandria database"}, "ground_state": {"method": "r²SCAN+rVV10", "program": "dft", "energy_above_hull_meV_per_atom": 44, "magnetic_order": "none"}, "notes_on_the_results": {"notes": ["Without the coupling, neither edge is a threefold level that lies clear of the other bands, so no split-off energy is given."]}, "run_times": {"this_property": ["r²SCAN single point, 2 runs (14 atoms): 10 s (24 k-points) and 28 s (96 k-points) on 4 vCPUs (Intel Xeon).", "r²SCAN single point with band energies, 3 runs (14 atoms, 24 k-points): from 4 s (bands at 34 k-points) to 19 s (bands at 85 k-points) on 16 vCPUs, summing to 35 s.", "r²SCAN+SOC single point with band energies (14 atoms, 24 k-points, with a search for the band edges over many further k-points): 23 s on 16 vCPUs (Intel Xeon).", "Together these used 18 vCPU-minutes."]}}